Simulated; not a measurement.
{"formula": "HgBeSe2", "space_group": "Pna2_1", "property": "relaxed structure and formation energy", "method": {"name": "r²SCAN", "program": "dft", "known_error": "On compounds other than oxides and halides in our tests, it missed measured formation enthalpies by 0.06 eV per atom and volumes by 1.6% on average. Its competing phases and elements may have used any of our builds. Put on one zero, their energies agreed within 0.13 meV per atom in nine of ten, but about one magnetic run in fifty ended in another state."}, "notes": ["A learned potential took the relaxation's first steps, and DFT finished it. No distortion of lower symmetry was looked for, except any that an order of spins or orbitals brings, so the crystal may be unstable against one.", "The values with spin–orbit coupling rest on a further run, with no atom moved. All the others leave it out.", "The hull is built from a list of measured and predicted phases of these elements, in the same method. Most of those were relaxed by a learned potential and then loosely by DFT, which in a few left the potential's cell as it was.", "A label such as Se1 counts that element's sites, in the structure's order.", "The formation energy is relative to solid Hg, hcp Be and trigonal Se.", "Our list of phases has no other structure of this formula, so none was compared.", "The gap in r²SCAN is typically 20 to 30% too narrow, by our tests.", "With spin–orbit coupling a gap in r²SCAN is usually too narrow, so it needn't be nearer the real one than the gap without."], "values": {"formation_energy_eV_per_atom": -0.57, "energy_above_hull_meV_per_atom": 30, "cohesive_energy_eV_per_atom": 2.9, "band_gap_eV": 1.44, "gap_is_direct": true, "least_direct_gap_eV": 1.44, "density_g_per_cm3": 6.81, "volume_Å3_per_atom": 22.39, "magnetic_order": "none", "formation_energy_with_spin_orbit_eV_per_atom": -0.577, "band_gap_with_spin_orbit_eV": 1.34, "least_direct_gap_with_spin_orbit_eV": 1.34, "dimensions_of_bonding": 3, "is_polar": true, "nearest_neighbours_Å": {"Be–Se": 2.23, "Hg–Se": 2.66}, "neighbours": {"Hg": "4 Se (1 at 2.66, 1 at 2.67 and 2 at 2.68 Å) [HgSe₄ tetrahedron, angles 104 to 115°]", "Be": "4 Se (1 at 2.23, 1 at 2.25 and 2 at 2.26 Å) [BeSe₄ tetrahedron]", "Se1": "2 Be at 2.23 and 2.26 Å (125° apart) and 2 Hg at 2.67 and 2.68 Å", "Se2": "2 Be at 2.25 and 2.26 Å (122° apart) and 2 Hg at 2.66 and 2.68 Å"}, "shortest_distances_of_other_pairs_Å": {"Hg–Be": 3.85, "Be–Be": 3.94, "Hg–Hg": 3.95}, "lowest_mixture_of_other_formulas": [{"formula": "BeSe", "space_group": "F-43m", "share_of_atoms": 0.5, "formation_energy_eV_per_atom": -0.939, "structure_is_from": "the Materials Project"}, {"formula": "HgSe", "space_group": "P3_221", "share_of_atoms": 0.5, "formation_energy_eV_per_atom": -0.261, "structure_is_from": "the Materials Project"}], "energy_above_that_mixture_meV_per_atom": 30}, "structure": {"cell": {"a": 6.797, "b": 8.027, "c": 6.567}, "sites": [["Hg", "4a", 0.0879, 0.1249, 0], ["Be", "4a", 0.0712, 0.6256, 0.0068], ["Se", "4a", 0.0536, 0.5962, 0.6653], ["Se", "4a", 0.1103, 0.1527, 0.5978]], "relaxed_in": "r²SCAN", "before_relaxation": {"source": "a calculated one from the Alexandria database", "space_group": "Pna2_1", "cell": {"a": 6.861, "b": 8.101, "c": 6.62}, "sites": [["Hg", "4a", 0.0885, 0.1242, 0], ["Be", "4a", 0.0702, 0.6256, 0.0059], ["Se", "4a", 0.0523, 0.5952, 0.6653], ["Se", "4a", 0.1119, 0.154, 0.5958]]}}, "notes_on_the_results": {"notes": ["Through its 4 Se, Hg shares corners with 4 Hg (Hg–Se–Hg 95 to 98°) and 8 Be. Through its 4 Se, Be shares corners with 8 Hg and 4 Be (Be–Se–Be 122 to 125°).", "The HgSe in the mixture lies 5 meV per atom below its usual form, which is in space group F-43m (COD 9000047).", "No moments survive from a start with parallel spins.", "The band gap is direct, at Γ."]}, "run_times": {"relaxation_and_ground_state": ["The learned potential PET-MAD, first guess at the structure, which DFT may not use (16 atoms): 13 s on 4 vCPUs (AMD EPYC).", "r²SCAN single point, 3 runs (16 atoms): from 20 s (3×3×3 k-mesh) to 57 s (36 k-points, spin-polarised) on 4 vCPUs (AMD EPYC), summing to 2.0 min.", "r²SCAN relaxation (16 atoms, 36 k-points, 4 steps): 14 s on 16 vCPUs (AMD EPYC).", "r²SCAN single point with band energies (16 atoms, 36 k-points, bands at 66 k-points): 20 s on 16 vCPUs (AMD EPYC).", "r²SCAN single point with band energies (16 atoms, 36 k-points, bands at 4 k-points): 23 s on 4 vCPUs (AMD EPYC).", "r²SCAN+SOC single point with band energies, 2 runs (16 atoms, 3×3×3 k-mesh): 34 s (bands at 12 k-points) and 38 s (with a search for the band edges over many further k-points) on 16 vCPUs.", "Together these used 39 vCPU-minutes."]}}